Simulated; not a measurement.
{"formula": "LaY3S6", "space_group": "P2_1/m", "property": "Bader charges", "method": {"name": "r²SCAN, with Bader's analysis of the density", "program": "our DFT code", "known_error": "In our tests on over 100 crystals, our DFT code's and VASP's mean charges of an element differed by 0.01 e in the median, and by about 0.3 e at most, in perchlorates, where our DFT code's match a calculation with all the electrons."}, "notes": ["Sites are numbered by element in the order of the structure's list, and are given only where an element's atoms differ by 0.05 e or more.", "A Bader charge is not an oxidation state: in a salt it's usually smaller, and in an alloy it also counts how the atoms share the space.", "Our own script averages the atoms' charges, and gives any maximum of the density on a bond between two like atoms of a non-metal or metalloid to those atoms.", "The remaining notes are on the crystal's structure and ground state.", "The gap in r²SCAN is typically 20 to 30% too narrow, by our tests."], "values": {"mean_charges_e": {"La": 1.94, "Y": 2.05, "S": -1.35}, "charges_of_unlike_sites_e": {"S1": -1.31, "S2": -1.38, "S3": -1.34, "S4": -1.36, "S5": -1.32, "S6": -1.36}, "mean_basin_volumes_Å3": {"La": 20.7, "Y": 14.6, "S": 29.5}}, "structure": {"cell": {"a": 11.123, "b": 4.021, "c": 11.392, "beta": 108.74}, "sites": [["La", "2e", 0.0506, 0.25, 0.1949], ["Y", "2e", 0.1614, 0.25, 0.5876], ["Y", "2e", 0.4438, 0.25, 0.333], ["Y", "2e", 0.6795, 0.25, 0.0016], ["S", "2e", 0.1196, 0.25, 0.9628], ["S", "2e", 0.3938, 0.25, 0.5572], ["S", "2e", 0.4776, 0.25, 0.1109], ["S", "2e", 0.7315, 0.25, 0.7709], ["S", "2e", 0.8031, 0.25, 0.2515], ["S", "2e", 0.9179, 0.25, 0.5925]], "relaxed_in": "r²SCAN", "starting_structure": "a calculated one from the Materials Project"}, "ground_state": {"method": "r²SCAN", "program": "our DFT code", "energy_above_hull_meV_per_atom": 0, "magnetic_order": "none"}, "run_times": {"this_property": ["Our DFT code, r²SCAN single point with Bader charges (20 atoms, 84 k-points): 14 s on 16 vCPUs (Intel Xeon)."]}}